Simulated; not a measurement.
{"formula": "TmPO4", "space_group": "I4_1/amd", "property": "the optical frequencies, with the atoms that move in each", "method": {"name": "lattice dynamics at Γ, starting from the crystal as relaxed in PBE", "program": "our DFT code", "run_in": "PBE", "as_run": ["Our DFT code calculated the vibrations at Γ by perturbation theory in PBE, for the relaxed crystal."], "in_general": "The harmonic frequencies at the zone centre of the primitive cell are calculated in the ground state's own method and magnetic order, for a metal or an insulator. They leave out the longitudinal shift, anharmonicity and the rest of the zone, so they can't show that a crystal is stable. Against 15 or more crystals' measurements, r²SCAN's and HSE06's highest frequency was typically 2 or 3% off, more if soft. Our DFT code gives the force constants, or VASP the forces on displaced atoms, from which our own scripts take them. The scripts impose the crystal's symmetry and the acoustic sum rule, and find the modes.", "caveats": ["Our PAW files hold the 4f electrons of Tm in the core, as those of a trivalent ion, so its 4f moments and levels are left out unless a method treats that shell by name."]}, "notes": ["Our DFT code calculated the vibrations at Γ by perturbation theory in PBE, for the relaxed crystal."], "structure": {"origin_choice": 2, "cell": {"a": 6.887, "c": 5.99}, "sites": [["Tm", "4a", 0, 0.75, 0.125], ["P", "4b", 0, 0.25, 0.375], ["O", "16h", 0, 0.0742, 0.2119]], "relaxed_in": "PBE", "starting_structure": "a measured one from the Crystallography Open Database"}, "values": {"lowest_optical_vibration_at_Γ_in_cm⁻¹": 124, "highest_vibration_at_Γ_without_the_longitudinal_shift_in_cm⁻¹": 1020}, "notes_on_the_results": {"notes": ["Optical vibrations at Γ in cm⁻¹, each with the element that has the largest share of its kinetic energy: 124 (100% O), 127 (×2, 85% Tm), 133 (96% Tm), 182 (×2, 80% O), 186 (×2, 48% O), 231 (100% O), 251 (55% O), 280 (×2, 73% O), 301 (67% O), 311 (100% O), 326 (×2, 97% O), 399 (100% O), 465 (100% O), 490 (×2, 73% O), 536 (100% O), 549 (×2, 79% O), 604 (66% O), 628 (70% O), 941 (100% O), 947 (×2, 58% O), 956 (100% O), 980 (×2, 59% O), 1018 (55% O), 1020 (60% O). In a polar crystal these are the transverse frequencies.", "Each element's frequency in cm⁻¹, if one of its atoms moved in every primitive cell, all in step, with the other atoms held, as a root mean square over sites and directions: Tm 143, P 707 and O 572. The root mean square of all the frequencies at Γ, with the three acoustic ones as zero, is 552 cm⁻¹."]}, "run_times": {"this_calculation": ["Our DFT code, PBE DFPT Γ-point phonons with their ground state (12 atoms, 4×4×4 k-mesh): 34 s on 4 vCPUs (AMD EPYC)."]}}